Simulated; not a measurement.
{"material": "amorphous Y₀.₈La₀.₂O₁.₅ on 4H-SiC", "family": "amorphous insulators on GaN and silicon carbide", "design": {"channel": "4H-SiC", "host": "Y", "guest": "La", "share": 0.2, "nitrogen": 0}, "what": "one periodic stack of amorphous Y₀.₈La₀.₂O₁.₅ and 4H-SiC(0001), with two interfaces", "formula": "La7Y29C120H24O66Si120", "method": "Quenched from the melt with the learned potential PET-MAD, and partly relaxed in r²SCAN with the channel's inner planes held. The barriers use this stack's line-up, HSE06 edges for the channel, and dielectric-dependent PBE0 edges for the vibrating glass. The channel is two mirrored halves, whose backs are capped with hydrogen and face each other across a gap.", "check_against_measurements": {"summary": "Barriers for holes were compared with 18 photoemission values from three groups, mostly of simple oxides on GaN. A change of insulator within one group's values was 0.63 eV off, against 1.03 eV for predicting no change, but among the metal oxides alone it was hardly better than predicting no change. Barriers for electrons failed the same check (1.6 eV off, no better than no change), and oxynitrides, the interface's own dipole and the other properties are unchecked.", "properties": {"barrier for holes": {"bar": "missed, with an error in a change of 0.63 eV, where 0.5 was allowed and predicting no change gives 1.03", "least_change_taken_as_resolved": "0.65 eV"}}, "failed": {"barrier for electrons": "an error in a change of 1.63 eV, against a bar of 0.50 and 1.60 for predicting no change"}}, "known_limit": "Against 12 measured cases on GaN and SiC, ten of this method's conduction edges were within about 0.8 eV, as often high as low. MgO's was about 3 eV too low, and that of an oxide of Al and Ti 1.5 eV too high. So a change in the barrier for electrons between insulators was no better than predicting none.", "caveats": ["By our own rule, a cell is partly crystallised if its cations' strongest Bragg peak is over half a perfect crystal's. Glassy ones have 0.15 to 0.4 of it, and some lie between.", "The hybrid's gaps of these glasses can miss those of real films by about 2 eV either way. Silica's is 9.9 eV against a measured 8.9 (Afanas'ev and Stesmans, 2000), and MgO's barriers on GaN are 2.3 eV for holes and 0.1 for electrons, against a measured 1.2 and 2.8 (Supardan and colleagues, 2019)."], "caution": "Some of these results are doubtful; see the notes after them.", "quench_ps": 13.8, "partly_crystallised": false, "strongest_bragg_peak_of_the_cations": 0.411, "barriers_ev": {"electrons": 0.515, "holes": 1.768}, "r2scan_gap_at_one_k_point_ev": 1.312, "largest_force_left_ev_angstrom": 0.086, "structure_from_learned_potential": {"lattice_angstrom": [[9.228, 5.328, 0.0], [-9.228, 5.328, 0.0], [0.0, 0.0, 45.469]], "sites_fractional": [["Si", 0.0018, 0.501, 0.6045], ["Si", 0.172, 0.8348, 0.6037], ["Si", 0.0024, 0.0044, 0.6046], ["Si", 0.1674, 0.337, 0.6034], ["Si", 0.3401, 0.67, 0.6032], ["Si", 0.3316, 0.1674, 0.6032], ["Si", 0.4989, 0.5002, 0.5991], ["Si", 0.6681, 0.8324, 0.6037], ["Si", 0.5028, 0.9997, 0.6025], ["Si", 0.6647, 0.3364, 0.6028], ["Si", 0.8321, 0.6658, 0.6035], ["Si", 0.8318, 0.1683, 0.6058], ["C", 0.169, 0.6672, 0.5897], ["C", 0.3351, 0.0015, 0.5891], ["C", 0.1667, 0.1688, 0.5891], ["C", 0.3334, 0.5014, 0.5881], ["C", 0.504, 0.8348, 0.5883], ["C", 0.4981, 0.3322, 0.5882], ["C", 0.6683, 0.6672, 0.5883], ["C", 0.8345, 0.0022, 0.5904], ["C", 0.6676, 0.1697, 0.5895], ["C", 0.8347, 0.5013, 0.5894], ["C", 0.0017, 0.8346, 0.5905], ["C", 0.9987, 0.3338, 0.5899], ["Si", 0.1668, 0.6667, 0.548], ["Si", 0.3333, 0.0, 0.5477], ["Si", 0.1661, 0.1667, 0.5478], ["Si", 0.3331, 0.5002, 0.547], ["Si", 0.5008, 0.8337, 0.5474], ["Si", 0.4994, 0.3328, 0.5469], ["Si", 0.667, 0.6669, 0.547], ["Si", 0.8337, 0.001, 0.5484], ["Si", 0.6673, 0.1673, 0.5479], ["Si", 0.834, 0.5002, 0.5478], ["Si", 0.0004, 0.8337, 0.5482], ["Si", 0.9991, 0.333, 0.5482], ["C", 0.1667, 0.5, 0.5336], ["C", 0.3333, 0.8333, 0.5336], ["C", 0.1667, 1.0, 0.5336], ["C", 0.3333, 0.3333, 0.5336], ["C", 0.5, 0.6667, 0.5336], ["C", 0.5, 0.1667, 0.5336], ["C", 0.6667, 0.5, 0.5336], ["C", 0.8333, 0.8333, 0.5336], ["C", 0.6667, 1.0, 0.5336], ["C", 0.8333, 0.3333, 0.5336], ["C", 0.0, 0.6667, 0.5336], ["C", 0.0, 0.1667, 0.5336], ["Si", 0.1667, 0.5, 0.4919], ["Si", 0.3333, 0.8333, 0.4919], ["Si", 0.1667, 1.0, 0.4919], ["Si", 0.3333, 0.3333, 0.4919], ["Si", 0.5, 0.6667, 0.4919], ["Si", 0.5, 0.1667, 0.4919], ["Si", 0.6667, 0.5, 0.4919], ["Si", 0.8333, 0.8333, 0.4919], ["Si", 0.6667, 1.0, 0.4919], ["Si", 0.8333, 0.3333, 0.4919], ["Si", 0.0, 0.6667, 0.4919], ["Si", 0.0, 0.1667, 0.4919], ["C", 0.1667, 0.6667, 0.4781], ["C", 0.3333, 0.0, 0.4781], ["C", 0.1667, 0.1667, 0.4781], ["C", 0.3333, 0.5, 0.4781], ["C", 0.5, 0.8333, 0.4781], ["C", 0.5, 0.3333, 0.4781], ["C", 0.6667, 0.6667, 0.4781], ["C", 0.8333, 0.0, 0.4781], ["C", 0.6667, 0.1667, 0.4781], ["C", 0.8333, 0.5, 0.4781], ["C", 0.0, 0.8333, 0.4781], ["C", 0.0, 0.3333, 0.4781], ["Si", 0.1667, 0.6667, 0.4366], ["Si", 0.3333, 0.0, 0.4366], ["Si", 0.1667, 0.1667, 0.4366], ["Si", 0.3333, 0.5, 0.4366], ["Si", 0.5, 0.8333, 0.4366], ["Si", 0.5, 0.3333, 0.4366], ["Si", 0.6667, 0.6667, 0.4366], ["Si", 0.8333, 0.0, 0.4366], ["Si", 0.6667, 0.1667, 0.4366], ["Si", 0.8333, 0.5, 0.4366], ["Si", 0.0, 0.8333, 0.4366], ["Si", 0.0, 0.3333, 0.4366], ["C", 1.0, 0.5, 0.4228], ["C", 0.1667, 0.8333, 0.4228], ["C", 0.0, 0.0, 0.4228], ["C", 0.1667, 0.3333, 0.4228], ["C", 0.3333, 0.6667, 0.4228], ["C", 0.3333, 0.1667, 0.4228], ["C", 0.5, 0.5, 0.4228], ["C", 0.6667, 0.8333, 0.4228], ["C", 0.5, 1.0, 0.4228], ["C", 0.6667, 0.3333, 0.4228], ["C", 0.8333, 0.6667, 0.4228], ["C", 0.8333, 0.1667, 0.4228], ["Si", 1.0, 0.5, 0.3812], ["Si", 0.1667, 0.8333, 0.3812], ["Si", 0.0, 0.0, 0.3812], ["Si", 0.1667, 0.3333, 0.3812], ["Si", 0.3333, 0.6667, 0.3812], ["Si", 0.3333, 0.1667, 0.3812], ["Si", 0.5, 0.5, 0.3812], ["Si", 0.6667, 0.8333, 0.3812], ["Si", 0.5, 1.0, 0.3812], ["Si", 0.6667, 0.3333, 0.3812], ["Si", 0.8333, 0.6667, 0.3812], ["Si", 0.8333, 0.1667, 0.3812], ["C", 0.1667, 0.6667, 0.3673], ["C", 0.3333, 0.0, 0.3673], ["C", 0.1667, 0.1667, 0.3673], ["C", 0.3333, 0.5, 0.3673], ["C", 0.5, 0.8333, 0.3673], ["C", 0.5, 0.3333, 0.3673], ["C", 0.6667, 0.6667, 0.3673], ["C", 0.8333, 0.0, 0.3673], ["C", 0.6667, 0.1667, 0.3673], ["C", 0.8333, 0.5, 0.3673], ["C", 0.0, 0.8333, 0.3673], ["C", 0.0, 0.3333, 0.3673], ["H", 0.1667, 0.6667, 0.3438], ["H", 0.3333, 0.0, 0.3438], ["H", 0.1667, 0.1667, 0.3438], ["H", 0.3333, 0.5, 0.3438], ["H", 0.5, 0.8333, 0.3438], ["H", 0.5, 0.3333, 0.3438], ["H", 0.6667, 0.6667, 0.3438], ["H", 0.8333, 0.0, 0.3438], ["H", 0.6667, 0.1667, 0.3438], ["H", 0.8333, 0.5, 0.3438], ["H", 0.0, 0.8333, 0.3438], ["H", 0.0, 0.3333, 0.3438], ["Si", 0.0008, 0.5032, 0.9989], ["Si", 0.1664, 0.8361, 0.9989], ["Si", 0.9993, 0.0024, 0.0004], ["Si", 0.1581, 0.332, 0.9999], ["Si", 0.3378, 0.6676, 0.9996], ["Si", 0.3313, 0.1677, 0.9983], ["Si", 0.4985, 0.4975, 0.9979], ["Si", 0.6666, 0.8346, 0.0033], ["Si", 0.4997, 1.0, 0.0019], ["Si", 0.6634, 0.3296, 0.9988], ["Si", 0.8351, 0.6707, 0.9991], ["Si", 0.8302, 0.1645, 0.9994], ["C", 0.1688, 0.669, 0.0131], ["C", 0.3319, 0.0018, 0.0136], ["C", 0.1664, 0.1687, 0.0137], ["C", 0.3322, 0.4978, 0.0129], ["C", 0.4997, 0.8334, 0.0152], ["C", 0.4989, 0.3329, 0.0131], ["C", 0.665, 0.6649, 0.0131], ["C", 0.8332, 0.0014, 0.0148], ["C", 0.6664, 0.1673, 0.0144], ["C", 0.8313, 0.5006, 0.0125], ["C", 0.9998, 0.8345, 0.0138], ["C", 0.9945, 0.3337, 0.0139], ["Si", 0.167, 0.667, 0.0547], ["Si", 0.3326, 0.0005, 0.0551], ["Si", 0.1672, 0.1672, 0.055], ["Si", 0.3331, 0.4992, 0.0547], ["Si", 0.4999, 0.8331, 0.0561], ["Si", 0.4995, 0.3331, 0.0547], ["Si", 0.6662, 0.666, 0.0552], ["Si", 0.8333, 0.0004, 0.0559], ["Si", 0.6671, 0.1675, 0.0554], ["Si", 0.833, 0.5, 0.0546], ["Si", 0.0002, 0.8333, 0.0551], ["Si", 0.9988, 0.3335, 0.0551], ["C", 0.1667, 0.5, 0.0691], ["C", 0.3333, 0.8333, 0.0691], ["C", 0.1667, 1.0, 0.0691], ["C", 0.3333, 0.3333, 0.0691], ["C", 0.5, 0.6667, 0.0691], ["C", 0.5, 0.1667, 0.0691], ["C", 0.6667, 0.5, 0.0691], ["C", 0.8333, 0.8333, 0.0691], ["C", 0.6667, 1.0, 0.0691], ["C", 0.8333, 0.3333, 0.0691], ["C", 0.0, 0.6667, 0.0691], ["C", 0.0, 0.1667, 0.0691], ["Si", 0.1667, 0.5, 0.1107], ["Si", 0.3333, 0.8333, 0.1107], ["Si", 0.1667, 1.0, 0.1107], ["Si", 0.3333, 0.3333, 0.1107], ["Si", 0.5, 0.6667, 0.1107], ["Si", 0.5, 0.1667, 0.1107], ["Si", 0.6667, 0.5, 0.1107], ["Si", 0.8333, 0.8333, 0.1107], ["Si", 0.6667, 1.0, 0.1107], ["Si", 0.8333, 0.3333, 0.1107], ["Si", 0.0, 0.6667, 0.1107], ["Si", 0.0, 0.1667, 0.1107], ["C", 0.1667, 0.6667, 0.1246], ["C", 0.3333, 0.0, 0.1246], ["C", 0.1667, 0.1667, 0.1246], ["C", 0.3333, 0.5, 0.1246], ["C", 0.5, 0.8333, 0.1246], ["C", 0.5, 0.3333, 0.1246], ["C", 0.6667, 0.6667, 0.1246], ["C", 0.8333, 0.0, 0.1246], ["C", 0.6667, 0.1667, 0.1246], ["C", 0.8333, 0.5, 0.1246], ["C", 0.0, 0.8333, 0.1246], ["C", 0.0, 0.3333, 0.1246], ["Si", 0.1667, 0.6667, 0.1661], ["Si", 0.3333, 0.0, 0.1661], ["Si", 0.1667, 0.1667, 0.1661], ["Si", 0.3333, 0.5, 0.1661], ["Si", 0.5, 0.8333, 0.1661], ["Si", 0.5, 0.3333, 0.1661], ["Si", 0.6667, 0.6667, 0.1661], ["Si", 0.8333, 0.0, 0.1661], ["Si", 0.6667, 0.1667, 0.1661], ["Si", 0.8333, 0.5, 0.1661], ["Si", 0.0, 0.8333, 0.1661], ["Si", 0.0, 0.3333, 0.1661], ["C", 1.0, 0.5, 0.1799], ["C", 0.1667, 0.8333, 0.1799], ["C", 0.0, 0.0, 0.1799], ["C", 0.1667, 0.3333, 0.1799], ["C", 0.3333, 0.6667, 0.1799], ["C", 0.3333, 0.1667, 0.1799], ["C", 0.5, 0.5, 0.1799], ["C", 0.6667, 0.8333, 0.1799], ["C", 0.5, 1.0, 0.1799], ["C", 0.6667, 0.3333, 0.1799], ["C", 0.8333, 0.6667, 0.1799], ["C", 0.8333, 0.1667, 0.1799], ["Si", 1.0, 0.5, 0.2215], ["Si", 0.1667, 0.8333, 0.2215], ["Si", 0.0, 0.0, 0.2215], ["Si", 0.1667, 0.3333, 0.2215], ["Si", 0.3333, 0.6667, 0.2215], ["Si", 0.3333, 0.1667, 0.2215], ["Si", 0.5, 0.5, 0.2215], ["Si", 0.6667, 0.8333, 0.2215], ["Si", 0.5, 1.0, 0.2215], ["Si", 0.6667, 0.3333, 0.2215], ["Si", 0.8333, 0.6667, 0.2215], ["Si", 0.8333, 0.1667, 0.2215], ["C", 0.1667, 0.6667, 0.2354], ["C", 0.3333, 0.0, 0.2354], ["C", 0.1667, 0.1667, 0.2354], ["C", 0.3333, 0.5, 0.2354], ["C", 0.5, 0.8333, 0.2354], ["C", 0.5, 0.3333, 0.2354], ["C", 0.6667, 0.6667, 0.2354], ["C", 0.8333, 0.0, 0.2354], ["C", 0.6667, 0.1667, 0.2354], ["C", 0.8333, 0.5, 0.2354], ["C", 0.0, 0.8333, 0.2354], ["C", 0.0, 0.3333, 0.2354], ["H", 0.1667, 0.6667, 0.2589], ["H", 0.3333, 0.0, 0.2589], ["H", 0.1667, 0.1667, 0.2589], ["H", 0.3333, 0.5, 0.2589], ["H", 0.5, 0.8333, 0.2589], ["H", 0.5, 0.3333, 0.2589], ["H", 0.6667, 0.6667, 0.2589], ["H", 0.8333, 0.0, 0.2589], ["H", 0.6667, 0.1667, 0.2589], ["H", 0.8333, 0.5, 0.2589], ["H", 0.0, 0.8333, 0.2589], ["H", 0.0, 0.3333, 0.2589], ["O", 0.0084, 0.1238, 0.7086], ["Y", 0.7102, 0.2183, 0.8697], ["Y", 0.9296, 0.0771, 0.8701], ["O", 0.6549, 0.3189, 0.9627], ["O", 0.9002, 0.8499, 0.8504], ["O", 0.6689, 0.8189, 0.6389], ["Y", 0.6895, 0.7767, 0.7414], ["O", 0.6073, 0.2349, 0.7832], ["O", 0.6121, 0.6088, 0.8286], ["Y", 0.9261, 0.3361, 0.9293], ["O", 0.3484, 0.0412, 0.7466], ["O", 0.1819, 0.8374, 0.6401], ["O", 0.8214, 0.663, 0.6394], ["O", 0.3374, 0.3912, 0.8793], ["Y", 0.1767, 0.4476, 0.8632], ["O", 0.9929, 0.0068, 0.9655], ["O", 0.323, 0.9967, 0.844], ["Y", 0.1768, 0.2071, 0.6711], ["Y", 0.6444, 0.4513, 0.7979], ["O", 0.4064, 0.285, 0.8205], ["Y", 0.804, 0.3439, 0.6687], ["O", 0.8782, 0.6143, 0.7932], ["Y", 0.6622, 0.7802, 0.8655], ["O", 0.6913, 0.6109, 0.8918], ["O", 0.1944, 0.4619, 0.7033], ["O", 0.78, 0.9124, 0.9057], ["O", 0.9765, 0.2597, 0.7822], ["O", 0.4547, 0.9096, 0.7909], ["La", 0.0342, 0.5128, 0.7969], ["Y", 0.9298, 0.6116, 0.7335], ["O", 0.7407, 0.4846, 0.6964], ["O", 0.7331, 0.8597, 0.7888], ["O", 0.0143, 0.0112, 0.6406], ["O", 0.4245, 0.7069, 0.858], ["O", 0.1813, 0.0107, 0.6913], ["O", 0.1627, 0.8394, 0.9631], ["O", 0.1211, 0.1042, 0.9011], ["O", 0.3595, 0.6786, 0.9644], ["O", 0.1744, 0.3479, 0.6386], ["O", 0.4077, 0.8889, 0.912], ["Y", 0.0261, 0.3025, 0.7325], ["La", 0.9958, 0.8856, 0.9273], ["O", 0.3326, 0.1705, 0.9622], ["Y", 0.3751, 0.0693, 0.7964], ["O", 0.8595, 0.3725, 0.7346], ["Y", 0.5449, 0.4368, 0.8621], ["Y", 0.2013, 0.6285, 0.6722], ["O", 0.1404, 0.6635, 0.7586], ["O", 0.0496, 0.6843, 0.6945], ["Y", 0.2664, 0.1503, 0.863], ["Y", 0.3693, 0.8342, 0.7426], ["O", 0.0074, 0.5127, 0.9631], ["Y", 0.3813, 0.0374, 0.6702], ["La", 0.4617, 0.6913, 0.8049], ["O", 0.5052, 0.9964, 0.9667], ["Y", 0.6072, 0.5269, 0.6667], ["O", 0.8341, 0.6786, 0.963], ["Y", 0.2079, 0.6922, 0.9351], ["La", 0.2891, 0.3498, 0.93], ["O", 0.4431, 0.6726, 0.754], ["Y", 0.0058, 0.8243, 0.6666], ["Y", 0.1326, 0.0374, 0.7373], ["La", 0.5843, 0.2824, 0.7293], ["O", 0.3529, 0.6705, 0.6382], ["O", 0.6506, 0.9626, 0.7368], ["O", 0.4824, 0.243, 0.8924], ["O", 0.6838, 0.1491, 0.9149], ["O", 0.1664, 0.4892, 0.9117], ["O", 0.103, 0.7676, 0.8981], ["O", 0.6066, 0.1574, 0.6902], ["Y", 0.6972, 0.5046, 0.9342], ["O", 0.0003, 0.5011, 0.6407], ["O", 0.2334, 0.4851, 0.8128], ["Y", 0.3931, 0.4834, 0.7254], ["O", 0.0968, 0.6096, 0.8472], ["O", 0.5051, 0.4921, 0.9618], ["O", 0.1348, 0.0292, 0.79], ["O", 0.7326, 0.4114, 0.8449], ["Y", 0.9135, 0.617, 0.8693], ["Y", 0.6456, 0.9534, 0.9365], ["O", 0.8214, 0.1507, 0.9638], ["O", 0.8189, 0.1709, 0.6417], ["O", 0.5041, 0.9926, 0.6379], ["O", 0.8408, 0.4633, 0.9063], ["O", 0.595, 0.5054, 0.7545], ["O", 0.3797, 0.8401, 0.6937], ["O", 0.3314, 0.1698, 0.6389], ["O", 0.1129, 0.2088, 0.8431], ["O", 0.7167, 0.0248, 0.8497], ["La", 0.7156, 0.0742, 0.7831], ["O", 0.4191, 0.3435, 0.6928], ["Y", 0.465, 0.1118, 0.9318], ["Y", 0.9193, 0.8373, 0.8009], ["Y", 0.1855, 0.2664, 0.7978], ["O", 0.1351, 0.3282, 0.9647], ["O", 0.9227, 0.8214, 0.744], ["O", 0.6559, 0.3516, 0.6384], ["La", 0.6286, 0.9329, 0.6763], ["Y", 0.2979, 0.815, 0.8679], ["O", 0.9387, 0.2833, 0.8793], ["O", 0.5915, 0.6769, 0.6984], ["O", 0.2281, 0.2866, 0.7501]]}, "structure_after_r2scan": {"lattice_angstrom": [[9.228, 5.328, 0.0], [-9.228, 5.328, 0.0], [0.0, 0.0, 45.469]], "sites_fractional": [["Si", 0.0013, 0.4993, 0.6044], ["Si", 0.1709, 0.8333, 0.6034], ["Si", 0.0014, 0.0025, 0.6045], ["Si", 0.1662, 0.334, 0.6031], ["Si", 0.3396, 0.6704, 0.6029], ["Si", 0.3297, 0.165, 0.6031], ["Si", 0.4978, 0.4997, 0.5932], ["Si", 0.6671, 0.8329, 0.6035], ["Si", 0.502, 0.9988, 0.6023], ["Si", 0.6668, 0.3362, 0.6032], ["Si", 0.8331, 0.6645, 0.6033], ["Si", 0.8313, 0.1672, 0.6058], ["C", 0.1685, 0.666, 0.5897], ["C", 0.3345, 0.0007, 0.5891], ["C", 0.1661, 0.1673, 0.589], ["C", 0.3319, 0.5005, 0.5879], ["C", 0.5033, 0.8341, 0.5881], ["C", 0.4983, 0.3319, 0.5887], ["C", 0.6677, 0.6663, 0.5885], ["C", 0.8341, 0.0013, 0.5904], ["C", 0.6671, 0.1691, 0.5896], ["C", 0.8349, 0.5003, 0.5893], ["C", 0.0009, 0.8334, 0.5903], ["C", 0.9986, 0.3325, 0.59], ["Si", 0.1667, 0.6666, 0.548], ["Si", 0.3328, 0.9995, 0.5477], ["Si", 0.1656, 0.1659, 0.5478], ["Si", 0.332, 0.5, 0.5463], ["Si", 0.5007, 0.834, 0.5474], ["Si", 0.4995, 0.332, 0.5464], ["Si", 0.6676, 0.6675, 0.5464], ["Si", 0.8336, 0.0012, 0.5485], ["Si", 0.6677, 0.1673, 0.548], ["Si", 0.8345, 0.4999, 0.5479], ["Si", 0.0005, 0.8333, 0.5482], ["Si", 0.9988, 0.3323, 0.5483], ["C", 0.1667, 0.5, 0.5336], ["C", 0.3333, 0.8333, 0.5336], ["C", 0.1667, 1.0, 0.5336], ["C", 0.3333, 0.3333, 0.5336], ["C", 0.5, 0.6667, 0.5336], ["C", 0.5, 0.1667, 0.5336], ["C", 0.6667, 0.5, 0.5336], ["C", 0.8333, 0.8333, 0.5336], ["C", 0.6667, 1.0, 0.5336], ["C", 0.8333, 0.3333, 0.5336], ["C", 0.0, 0.6667, 0.5336], ["C", 0.0, 0.1667, 0.5336], ["Si", 0.1667, 0.5, 0.4919], ["Si", 0.3333, 0.8333, 0.4919], ["Si", 0.1667, 1.0, 0.4919], ["Si", 0.3333, 0.3333, 0.4919], ["Si", 0.5, 0.6667, 0.4919], ["Si", 0.5, 0.1667, 0.4919], ["Si", 0.6667, 0.5, 0.4919], ["Si", 0.8333, 0.8333, 0.4919], ["Si", 0.6667, 1.0, 0.4919], ["Si", 0.8333, 0.3333, 0.4919], ["Si", 0.0, 0.6667, 0.4919], ["Si", 0.0, 0.1667, 0.4919], ["C", 0.1667, 0.6667, 0.4781], ["C", 0.3333, 0.0, 0.4781], ["C", 0.1667, 0.1667, 0.4781], ["C", 0.3333, 0.5, 0.4781], ["C", 0.5, 0.8333, 0.4781], ["C", 0.5, 0.3333, 0.4781], ["C", 0.6667, 0.6667, 0.4781], ["C", 0.8333, 0.0, 0.4781], ["C", 0.6667, 0.1667, 0.4781], ["C", 0.8333, 0.5, 0.4781], ["C", 0.0, 0.8333, 0.4781], ["C", 0.0, 0.3333, 0.4781], ["Si", 0.1667, 0.6667, 0.4366], ["Si", 0.3333, 0.0, 0.4366], ["Si", 0.1667, 0.1667, 0.4366], ["Si", 0.3333, 0.5, 0.4366], ["Si", 0.5, 0.8333, 0.4366], ["Si", 0.5, 0.3333, 0.4366], ["Si", 0.6667, 0.6667, 0.4366], ["Si", 0.8333, 0.0, 0.4366], ["Si", 0.6667, 0.1667, 0.4366], ["Si", 0.8333, 0.5, 0.4366], ["Si", 0.0, 0.8333, 0.4366], ["Si", 0.0, 0.3333, 0.4366], ["C", 1.0, 0.5, 0.4228], ["C", 0.1667, 0.8333, 0.4228], ["C", 0.0, 0.0, 0.4228], ["C", 0.1667, 0.3333, 0.4228], ["C", 0.3333, 0.6667, 0.4228], ["C", 0.3333, 0.1667, 0.4228], ["C", 0.5, 0.5, 0.4228], ["C", 0.6667, 0.8333, 0.4228], ["C", 0.5, 1.0, 0.4228], ["C", 0.6667, 0.3333, 0.4228], ["C", 0.8333, 0.6667, 0.4228], ["C", 0.8333, 0.1667, 0.4228], ["Si", 1.0, 0.5, 0.3812], ["Si", 0.1667, 0.8333, 0.3812], ["Si", 0.0, 0.0, 0.3812], ["Si", 0.1667, 0.3333, 0.3812], ["Si", 0.3333, 0.6667, 0.3812], ["Si", 0.3333, 0.1667, 0.3812], ["Si", 0.5, 0.5, 0.3812], ["Si", 0.6667, 0.8333, 0.3812], ["Si", 0.5, 1.0, 0.3812], ["Si", 0.6667, 0.3333, 0.3812], ["Si", 0.8333, 0.6667, 0.3812], ["Si", 0.8333, 0.1667, 0.3812], ["C", 0.1667, 0.6667, 0.3673], ["C", 0.3333, 0.0, 0.3673], ["C", 0.1667, 0.1667, 0.3673], ["C", 0.3333, 0.5, 0.3673], ["C", 0.5, 0.8333, 0.3673], ["C", 0.5, 0.3333, 0.3673], ["C", 0.6667, 0.6667, 0.3673], ["C", 0.8333, 0.0, 0.3673], ["C", 0.6667, 0.1667, 0.3673], ["C", 0.8333, 0.5, 0.3673], ["C", 0.0, 0.8333, 0.3673], ["C", 0.0, 0.3333, 0.3673], ["H", 0.1667, 0.6667, 0.3438], ["H", 0.3333, 0.0, 0.3438], ["H", 0.1667, 0.1667, 0.3438], ["H", 0.3333, 0.5, 0.3438], ["H", 0.5, 0.8333, 0.3438], ["H", 0.5, 0.3333, 0.3438], ["H", 0.6667, 0.6667, 0.3438], ["H", 0.8333, 0.0, 0.3438], ["H", 0.6667, 0.1667, 0.3438], ["H", 0.8333, 0.5, 0.3438], ["H", 0.0, 0.8333, 0.3438], ["H", 0.0, 0.3333, 0.3438], ["Si", 0.0008, 0.5016, 0.9987], ["Si", 0.1673, 0.835, 0.9987], ["Si", 0.9996, 0.9999, 0.0002], ["Si", 0.158, 0.3302, 0.9994], ["Si", 0.338, 0.6653, 0.9993], ["Si", 0.3317, 0.1666, 0.9982], ["Si", 0.4975, 0.495, 0.9977], ["Si", 0.6667, 0.8323, 0.0092], ["Si", 0.5007, 0.0008, 0.0016], ["Si", 0.6632, 0.3283, 0.9988], ["Si", 0.8367, 0.6694, 0.999], ["Si", 0.8296, 0.164, 0.9994], ["C", 0.1694, 0.6677, 0.0127], ["C", 0.3326, 0.0007, 0.0133], ["C", 0.166, 0.167, 0.0133], ["C", 0.3322, 0.4964, 0.0126], ["C", 0.4998, 0.8326, 0.0151], ["C", 0.499, 0.3319, 0.013], ["C", 0.6653, 0.6633, 0.0128], ["C", 0.8332, 0.0002, 0.0147], ["C", 0.6667, 0.1666, 0.0143], ["C", 0.8318, 0.4996, 0.0123], ["C", 0.0004, 0.8333, 0.0137], ["C", 0.9949, 0.3323, 0.0136], ["Si", 0.1669, 0.6664, 0.0545], ["Si", 0.3328, 0.0007, 0.0549], ["Si", 0.1674, 0.1669, 0.0548], ["Si", 0.3326, 0.4983, 0.0546], ["Si", 0.4992, 0.8332, 0.0567], ["Si", 0.499, 0.3325, 0.0546], ["Si", 0.6662, 0.6648, 0.0559], ["Si", 0.834, 0.001, 0.0565], ["Si", 0.667, 0.1678, 0.0554], ["Si", 0.8334, 0.4997, 0.0545], ["Si", 0.0008, 0.833, 0.055], ["Si", 0.9987, 0.3335, 0.0549], ["C", 0.1667, 0.5, 0.0691], ["C", 0.3333, 0.8333, 0.0691], ["C", 0.1667, 1.0, 0.0691], ["C", 0.3333, 0.3333, 0.0691], ["C", 0.5, 0.6667, 0.0691], ["C", 0.5, 0.1667, 0.0691], ["C", 0.6667, 0.5, 0.0691], ["C", 0.8333, 0.8333, 0.0691], ["C", 0.6667, 1.0, 0.0691], ["C", 0.8333, 0.3333, 0.0691], ["C", 0.0, 0.6667, 0.0691], ["C", 0.0, 0.1667, 0.0691], ["Si", 0.1667, 0.5, 0.1107], ["Si", 0.3333, 0.8333, 0.1107], ["Si", 0.1667, 1.0, 0.1107], ["Si", 0.3333, 0.3333, 0.1107], ["Si", 0.5, 0.6667, 0.1107], ["Si", 0.5, 0.1667, 0.1107], ["Si", 0.6667, 0.5, 0.1107], ["Si", 0.8333, 0.8333, 0.1107], ["Si", 0.6667, 1.0, 0.1107], ["Si", 0.8333, 0.3333, 0.1107], ["Si", 0.0, 0.6667, 0.1107], ["Si", 0.0, 0.1667, 0.1107], ["C", 0.1667, 0.6667, 0.1246], ["C", 0.3333, 0.0, 0.1246], ["C", 0.1667, 0.1667, 0.1246], ["C", 0.3333, 0.5, 0.1246], ["C", 0.5, 0.8333, 0.1246], ["C", 0.5, 0.3333, 0.1246], ["C", 0.6667, 0.6667, 0.1246], ["C", 0.8333, 0.0, 0.1246], ["C", 0.6667, 0.1667, 0.1246], ["C", 0.8333, 0.5, 0.1246], ["C", 0.0, 0.8333, 0.1246], ["C", 0.0, 0.3333, 0.1246], ["Si", 0.1667, 0.6667, 0.1661], ["Si", 0.3333, 0.0, 0.1661], ["Si", 0.1667, 0.1667, 0.1661], ["Si", 0.3333, 0.5, 0.1661], ["Si", 0.5, 0.8333, 0.1661], ["Si", 0.5, 0.3333, 0.1661], ["Si", 0.6667, 0.6667, 0.1661], ["Si", 0.8333, 0.0, 0.1661], ["Si", 0.6667, 0.1667, 0.1661], ["Si", 0.8333, 0.5, 0.1661], ["Si", 0.0, 0.8333, 0.1661], ["Si", 0.0, 0.3333, 0.1661], ["C", 1.0, 0.5, 0.1799], ["C", 0.1667, 0.8333, 0.1799], ["C", 0.0, 0.0, 0.1799], ["C", 0.1667, 0.3333, 0.1799], ["C", 0.3333, 0.6667, 0.1799], ["C", 0.3333, 0.1667, 0.1799], ["C", 0.5, 0.5, 0.1799], ["C", 0.6667, 0.8333, 0.1799], ["C", 0.5, 1.0, 0.1799], ["C", 0.6667, 0.3333, 0.1799], ["C", 0.8333, 0.6667, 0.1799], ["C", 0.8333, 0.1667, 0.1799], ["Si", 1.0, 0.5, 0.2215], ["Si", 0.1667, 0.8333, 0.2215], ["Si", 0.0, 0.0, 0.2215], ["Si", 0.1667, 0.3333, 0.2215], ["Si", 0.3333, 0.6667, 0.2215], ["Si", 0.3333, 0.1667, 0.2215], ["Si", 0.5, 0.5, 0.2215], ["Si", 0.6667, 0.8333, 0.2215], ["Si", 0.5, 1.0, 0.2215], ["Si", 0.6667, 0.3333, 0.2215], ["Si", 0.8333, 0.6667, 0.2215], ["Si", 0.8333, 0.1667, 0.2215], ["C", 0.1667, 0.6667, 0.2354], ["C", 0.3333, 0.0, 0.2354], ["C", 0.1667, 0.1667, 0.2354], ["C", 0.3333, 0.5, 0.2354], ["C", 0.5, 0.8333, 0.2354], ["C", 0.5, 0.3333, 0.2354], ["C", 0.6667, 0.6667, 0.2354], ["C", 0.8333, 0.0, 0.2354], ["C", 0.6667, 0.1667, 0.2354], ["C", 0.8333, 0.5, 0.2354], ["C", 0.0, 0.8333, 0.2354], ["C", 0.0, 0.3333, 0.2354], ["H", 0.1667, 0.6667, 0.2589], ["H", 0.3333, 0.0, 0.2589], ["H", 0.1667, 0.1667, 0.2589], ["H", 0.3333, 0.5, 0.2589], ["H", 0.5, 0.8333, 0.2589], ["H", 0.5, 0.3333, 0.2589], ["H", 0.6667, 0.6667, 0.2589], ["H", 0.8333, 0.0, 0.2589], ["H", 0.6667, 0.1667, 0.2589], ["H", 0.8333, 0.5, 0.2589], ["H", 0.0, 0.8333, 0.2589], ["H", 0.0, 0.3333, 0.2589], ["O", 0.0076, 0.1187, 0.7084], ["Y", 0.7144, 0.2144, 0.8701], ["Y", 0.9317, 0.0707, 0.8703], ["O", 0.6542, 0.3155, 0.9626], ["O", 0.8991, 0.8458, 0.8495], ["O", 0.6675, 0.8153, 0.6386], ["Y", 0.6879, 0.7664, 0.7408], ["O", 0.6076, 0.2284, 0.7815], ["O", 0.6133, 0.6009, 0.8281], ["Y", 0.9311, 0.3309, 0.9296], ["O", 0.3456, 0.0323, 0.746], ["O", 0.1796, 0.8343, 0.6399], ["O", 0.8196, 0.6612, 0.6391], ["O", 0.3427, 0.3837, 0.8793], ["Y", 0.1826, 0.4421, 0.863], ["O", 0.9847, 0.0002, 0.9654], ["O", 0.3136, 0.9819, 0.8425], ["Y", 0.1749, 0.2031, 0.6707], ["Y", 0.644, 0.4431, 0.7972], ["O", 0.408, 0.2756, 0.8203], ["Y", 0.8063, 0.3398, 0.6701], ["O", 0.8775, 0.605, 0.7908], ["Y", 0.6654, 0.7732, 0.8653], ["O", 0.6964, 0.6032, 0.8912], ["O", 0.1963, 0.4524, 0.7016], ["O", 0.7812, 0.9047, 0.9061], ["O", 0.9745, 0.2579, 0.7812], ["O", 0.454, 0.9028, 0.7898], ["La", 0.035, 0.5068, 0.7974], ["Y", 0.9281, 0.6029, 0.7329], ["O", 0.7412, 0.4873, 0.6964], ["O", 0.7332, 0.8532, 0.7879], ["O", 0.0145, 0.0077, 0.6404], ["O", 0.4251, 0.6994, 0.8576], ["O", 0.1787, 0.0062, 0.6908], ["O", 0.1647, 0.8388, 0.9627], ["O", 0.1259, 0.0983, 0.9011], ["O", 0.3658, 0.6806, 0.9642], ["O", 0.1793, 0.3477, 0.6382], ["O", 0.4112, 0.8857, 0.9118], ["Y", 0.0285, 0.2995, 0.7316], ["La", 0.9991, 0.8826, 0.9276], ["O", 0.3338, 0.1693, 0.9618], ["Y", 0.3742, 0.0618, 0.7957], ["O", 0.8576, 0.3596, 0.7278], ["Y", 0.5487, 0.428, 0.8615], ["Y", 0.1994, 0.6215, 0.6716], ["O", 0.1377, 0.6466, 0.7572], ["O", 0.0498, 0.6796, 0.6943], ["Y", 0.2679, 0.1418, 0.8624], ["Y", 0.3654, 0.8235, 0.7419], ["O", 0.0075, 0.5101, 0.9627], ["Y", 0.3769, 0.0314, 0.6697], ["La", 0.462, 0.6854, 0.8045], ["O", 0.5077, 0.9927, 0.9665], ["Y", 0.6097, 0.5202, 0.6671], ["O", 0.8337, 0.6761, 0.9629], ["Y", 0.2085, 0.6883, 0.9353], ["La", 0.2922, 0.3473, 0.9299], ["O", 0.4423, 0.6648, 0.7536], ["Y", 0.0038, 0.8189, 0.6666], ["Y", 0.1305, 0.0312, 0.7367], ["La", 0.5789, 0.2739, 0.7284], ["O", 0.3521, 0.6664, 0.6378], ["O", 0.6485, 0.9526, 0.7355], ["O", 0.488, 0.2304, 0.8905], ["O", 0.685, 0.144, 0.9151], ["O", 0.172, 0.4886, 0.9113], ["O", 0.1045, 0.7613, 0.8982], ["O", 0.6013, 0.1522, 0.6892], ["Y", 0.7012, 0.5005, 0.9344], ["O", 0.9983, 0.4984, 0.6407], ["O", 0.2351, 0.4772, 0.8125], ["Y", 0.3921, 0.4766, 0.7251], ["O", 0.0994, 0.6032, 0.8473], ["O", 0.508, 0.4922, 0.9615], ["O", 0.1314, 0.0217, 0.7891], ["O", 0.7388, 0.4061, 0.8441], ["Y", 0.9155, 0.6095, 0.8696], ["Y", 0.6446, 0.9507, 0.9351], ["O", 0.8201, 0.145, 0.9638], ["O", 0.8191, 0.1705, 0.6417], ["O", 0.5015, 0.9891, 0.6377], ["O", 0.8414, 0.4538, 0.9061], ["O", 0.5941, 0.4979, 0.754], ["O", 0.3766, 0.833, 0.6932], ["O", 0.3315, 0.1686, 0.6388], ["O", 0.1148, 0.2039, 0.8432], ["O", 0.718, 0.019, 0.851], ["La", 0.7139, 0.0668, 0.7806], ["O", 0.4208, 0.3368, 0.6927], ["Y", 0.4651, 0.1078, 0.9319], ["Y", 0.9174, 0.8281, 0.8], ["Y", 0.1813, 0.2576, 0.7973], ["O", 0.1356, 0.3268, 0.964], ["O", 0.9217, 0.8139, 0.743], ["O", 0.6577, 0.3526, 0.6388], ["La", 0.6225, 0.9261, 0.6761], ["Y", 0.2988, 0.8078, 0.8678], ["O", 0.943, 0.277, 0.88], ["O", 0.589, 0.6692, 0.6981], ["O", 0.2274, 0.2798, 0.7498]]}, "definitions": "The barrier for holes is the channel's valence edge less the insulator's, and that for electrons is the insulator's conduction edge less the channel's. By our own rule, the glass's valence edge passes over one filled level for every 20 anions, which in oxides usually puts it 0.2 to 0.7 eV under the highest, and with nitrogen can put it further. Its conduction edge passes over up to as many empty levels that are spread over fewer than ten atoms.", "notes_on_the_results": {"caveats": ["Half or more of this design's stacks partly crystallised, so its mean barriers aren't those of a wholly amorphous insulator."]}, "run_times": ["r²SCAN and HSE06 on the channel's crystal (8 atoms): 8 s on 16 vCPUs (Intel Xeon).", "melt, quench and vibrations of the glass with PET-MAD, 6 runs (100 atoms): 1,432 to 2,539 s each on 4 vCPUs (AMD EPYC).", "r²SCAN relaxation of the glass in the DFT code, 6 runs (100 atoms): 116 to 353 s each on 16 vCPUs (AMD EPYC, Intel Xeon).", "levels of the glass in the DFT code, once with HSE06 and twice with dielectric-dependent PBE0, 6 runs (100 atoms): 245 to 661 s each on 16 vCPUs (AMD EPYC, Intel Xeon).", "melt and quench of the insulator on the channel with PET-MAD, 10 runs (270 atoms): 729 to 1,856 s each on 16 vCPUs (AMD EPYC, Intel Xeon).", "r²SCAN relaxation of the stack in the DFT code, 10 runs (366 atoms): 270 to 1,092 s each on 16 vCPUs (Intel Xeon)."]}